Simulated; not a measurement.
{"formula": "La2ScGaO6", "space_group": "P2_1/c", "property": "infrared spectrum", "method": {"name": "r²SCAN, from the harmonic vibrations at Γ and the Born charges", "program": "dft", "known_error": "In our tests of r²SCAN on 200 measured infrared and Raman lines of 41 crystals, half of the frequencies were within 1.6% and nine in ten within 7%, soft ones worst, but no intensity was compared with a measurement."}, "notes": ["By symmetry, the optical modes are 12Ag + 12Bg, seen in Raman spectra alone; and 17Au + 16Bu, seen in infrared spectra alone.", "Only a few kinds of bond are examined in naming a mode's motion, so it may also stretch others.", "The lines are at their harmonic, transverse frequencies. Stability away from Γ wasn't calculated. Intensities are areas, averaged over directions and for a mole of the formula as it's written. A relative one has the largest as 100, and is null where symmetry forbids the line. Brackets give the direction of the field that is absorbed. Only the main shares of the kinetic energy are given.", "The remaining notes are on the crystal's structure and ground state.", "The gap in r²SCAN is typically 20 to 30% too narrow, by our tests."], "caution": "Some of these results are doubtful; see the notes after them.", "structure": {"cell": {"a": 5.601, "b": 5.644, "c": 9.705, "beta": 125.02}, "sites": [["La", "4e", 0.2592, 0.0345, 0.7507], ["Sc", "2a", 0, 0, 0], ["Ga", "2d", 0.5, 0, 0.5], ["O", "4e", 0.1731, 0.0193, 0.2559], ["O", "4e", 0.2643, 0.7078, 0.0441], ["O", "4e", 0.3374, 0.2181, 0.0444]], "relaxed_in": "r²SCAN", "starting_structure": "a calculated one from the Alexandria database"}, "values": {"infrared_active_lines": 33, "strongest_line_cm-1": 270, "its_intensity_km_per_mol": 1172, "total_intensity_km_per_mol": 9993, "highest_polar_longitudinal_frequency_cm-1": 655, "lines": [{"frequency_cm-1": 88, "symmetry": "Au (∥ b)", "relative_intensity": 0, "raman_active": false, "kinetic_energy": "La 92%"}, {"frequency_cm-1": 88, "symmetry": "Ag", "relative_intensity": null, "raman_active": true, "kinetic_energy": "La 89%"}, {"frequency_cm-1": 107, "symmetry": "Bg", "relative_intensity": null, "raman_active": true, "kinetic_energy": "La 98%"}, {"frequency_cm-1": 109, "symmetry": "Bu (⊥ b)", "relative_intensity": 1, "raman_active": false, "kinetic_energy": "La 87%"}, {"frequency_cm-1": 114, "symmetry": "Au (∥ b)", "relative_intensity": 4, "raman_active": false, "kinetic_energy": "La 81%"}, {"frequency_cm-1": 128, "symmetry": "Ag", "relative_intensity": null, "raman_active": true, "kinetic_energy": "La 66%, O 34%"}, {"frequency_cm-1": 134, "symmetry": "Ag", "relative_intensity": null, "raman_active": true, "kinetic_energy": "La 97%"}, {"frequency_cm-1": 140, "symmetry": "Bg", "relative_intensity": null, "raman_active": true, "kinetic_energy": "La 94%"}, {"frequency_cm-1": 149, "symmetry": "Bg", "relative_intensity": null, "raman_active": true, "kinetic_energy": "O 79%, La 21%"}, {"frequency_cm-1": 154, "symmetry": "Bu (⊥ b)", "relative_intensity": 56, "raman_active": false, "kinetic_energy": "O 45%, La 31%, Ga 18%"}, {"frequency_cm-1": 156, "symmetry": "Au (∥ b)", "relative_intensity": 64, "raman_active": false, "kinetic_energy": "La 43%, O 32%, Ga 18%"}, {"frequency_cm-1": 164, "symmetry": "Bu (⊥ b)", "relative_intensity": 60, "raman_active": false, "kinetic_energy": "La 39%, O 33%, Ga 21%"}, {"frequency_cm-1": 165, "symmetry": "Au (∥ b)", "relative_intensity": 0, "raman_active": false, "kinetic_energy": "Ga 45%, O 32%, Sc 17%"}, {"frequency_cm-1": 167, "symmetry": "Bg", "relative_intensity": null, "raman_active": true, "kinetic_energy": "La 75%, O 25%"}, {"frequency_cm-1": 169, "symmetry": "Bu (⊥ b)", "relative_intensity": 6, "raman_active": false, "kinetic_energy": "Ga 53%, O 21%, Sc 17%"}, {"frequency_cm-1": 179, "symmetry": "Bg", "relative_intensity": null, "raman_active": true, "kinetic_energy": "O 99%"}, {"frequency_cm-1": 184, "symmetry": "Ag", "relative_intensity": null, "raman_active": true, "kinetic_energy": "O 55%, La 45%"}, {"frequency_cm-1": 197, "symmetry": "Au (∥ b)", "relative_intensity": 1, "raman_active": false, "kinetic_energy": "Ga 82%"}, {"frequency_cm-1": 247, "symmetry": "Au (∥ b)", "relative_intensity": 1, "raman_active": false, "kinetic_energy": "O 73%, Sc 25%"}, {"frequency_cm-1": 252, "symmetry": "Bu (⊥ b)", "relative_intensity": 6, "raman_active": false, "kinetic_energy": "O 66%, Sc 23%"}, {"frequency_cm-1": 257, "symmetry": "Au (∥ b)", "relative_intensity": 2, "raman_active": false, "kinetic_energy": "O 75%, Ga 21%"}, {"frequency_cm-1": 266, "symmetry": "Bu (⊥ b)", "relative_intensity": 93, "raman_active": false, "kinetic_energy": "O 49%, Ga 47%"}, {"frequency_cm-1": 269, "symmetry": "Ag", "relative_intensity": null, "raman_active": true, "kinetic_energy": "O 99%"}, {"frequency_cm-1": 270, "symmetry": "Au (∥ b)", "relative_intensity": 100, "raman_active": false, "kinetic_energy": "O 48%, Ga 39%"}, {"frequency_cm-1": 271, "symmetry": "Bu (⊥ b)", "relative_intensity": 91, "raman_active": false, "kinetic_energy": "Ga 54%, O 40%"}, {"frequency_cm-1": 295, "symmetry": "Au (∥ b)", "relative_intensity": 27, "raman_active": false, "kinetic_energy": "O 45%, Sc 34%, Ga 22%"}, {"frequency_cm-1": 303, "symmetry": "Ag", "relative_intensity": null, "raman_active": true, "kinetic_energy": "O 98%"}, {"frequency_cm-1": 305, "symmetry": "Bu (⊥ b)", "relative_intensity": 38, "raman_active": false, "kinetic_energy": "O 74%, Ga 19%"}, {"frequency_cm-1": 309, "symmetry": "Au (∥ b)", "relative_intensity": 0, "raman_active": false, "kinetic_energy": "O 66%, Ga 15%"}, {"frequency_cm-1": 322, "symmetry": "Ag", "relative_intensity": null, "raman_active": true, "kinetic_energy": "O 99%"}, {"frequency_cm-1": 322, "symmetry": "Bu (⊥ b)", "relative_intensity": 20, "raman_active": false, "kinetic_energy": "O 60%, Sc 20%, Ga 18%"}, {"frequency_cm-1": 324, "symmetry": "Bg", "relative_intensity": null, "raman_active": true, "kinetic_energy": "O 94%"}, {"frequency_cm-1": 326, "symmetry": "Au (∥ b)", "relative_intensity": 3, "raman_active": false, "kinetic_energy": "O 62%, Sc 33%"}, {"frequency_cm-1": 337, "symmetry": "Bg", "relative_intensity": null, "raman_active": true, "kinetic_energy": "O 97%"}, {"frequency_cm-1": 337, "symmetry": "Au (∥ b)", "relative_intensity": 30, "raman_active": false, "kinetic_energy": "Sc 77%"}, {"frequency_cm-1": 340, "symmetry": "Bu (⊥ b)", "relative_intensity": 57, "raman_active": false, "kinetic_energy": "Sc 69%, O 22%"}, {"frequency_cm-1": 345, "symmetry": "Bu (⊥ b)", "relative_intensity": 83, "raman_active": false, "kinetic_energy": "Sc 55%, O 40%"}, {"frequency_cm-1": 361, "symmetry": "Bu (⊥ b)", "relative_intensity": 8, "raman_active": false, "kinetic_energy": "Sc 45%, O 39%"}, {"frequency_cm-1": 402, "symmetry": "Au (∥ b)", "relative_intensity": 6, "raman_active": false, "kinetic_energy": "O 58%, Sc 26%"}, {"frequency_cm-1": 409, "symmetry": "Bg", "relative_intensity": null, "raman_active": true, "kinetic_energy": "O 99%"}, {"frequency_cm-1": 417, "symmetry": "Ag", "relative_intensity": null, "raman_active": true, "kinetic_energy": "O 100%"}, {"frequency_cm-1": 422, "symmetry": "Ag", "relative_intensity": null, "raman_active": true, "kinetic_energy": "O 100%"}, {"frequency_cm-1": 425, "symmetry": "Bu (⊥ b)", "relative_intensity": 0, "raman_active": false, "kinetic_energy": "O 87%"}, {"frequency_cm-1": 451, "symmetry": "Ag", "relative_intensity": null, "raman_active": true, "kinetic_energy": "O 100%", "motion": "stretches Sc–O and Ga–O"}, {"frequency_cm-1": 453, "symmetry": "Bg", "relative_intensity": null, "raman_active": true, "kinetic_energy": "O 100%", "motion": "stretches Ga–O and Sc–O"}, {"frequency_cm-1": 460, "symmetry": "Ag", "relative_intensity": null, "raman_active": true, "kinetic_energy": "O 100%", "motion": "stretches Sc–O and Ga–O"}, {"frequency_cm-1": 476, "symmetry": "Au (∥ b)", "relative_intensity": 4, "raman_active": false, "kinetic_energy": "O 91%", "motion": "stretches Ga–O"}, {"frequency_cm-1": 497, "symmetry": "Bg", "relative_intensity": null, "raman_active": true, "kinetic_energy": "O 100%"}, {"frequency_cm-1": 524, "symmetry": "Bu (⊥ b)", "relative_intensity": 0, "raman_active": false, "kinetic_energy": "O 93%", "motion": "stretches Sc–O and Ga–O"}, {"frequency_cm-1": 531, "symmetry": "Au (∥ b)", "relative_intensity": 35, "raman_active": false, "kinetic_energy": "O 95%", "motion": "stretches Sc–O and Ga–O"}, {"frequency_cm-1": 535, "symmetry": "Bu (⊥ b)", "relative_intensity": 31, "raman_active": false, "kinetic_energy": "O 95%", "motion": "stretches Sc–O and Ga–O"}, {"frequency_cm-1": 540, "symmetry": "Au (∥ b)", "relative_intensity": 0, "raman_active": false, "kinetic_energy": "O 94%", "motion": "stretches Sc–O and Ga–O"}, {"frequency_cm-1": 545, "symmetry": "Au (∥ b)", "relative_intensity": 0, "raman_active": false, "kinetic_energy": "O 80%, Sc 17%", "motion": "stretches Sc–O"}, {"frequency_cm-1": 557, "symmetry": "Bu (⊥ b)", "relative_intensity": 23, "raman_active": false, "kinetic_energy": "O 96%", "motion": "stretches Sc–O and Ga–O"}, {"frequency_cm-1": 617, "symmetry": "Bg", "relative_intensity": null, "raman_active": true, "kinetic_energy": "O 98%", "motion": "stretches Ga–O and Sc–O"}, {"frequency_cm-1": 668, "symmetry": "Bg", "relative_intensity": null, "raman_active": true, "kinetic_energy": "O 100%", "motion": "stretches Ga–O and Sc–O"}, {"frequency_cm-1": 690, "symmetry": "Ag", "relative_intensity": null, "raman_active": true, "kinetic_energy": "O 100%", "motion": "stretches Ga–O and Sc–O"}]}, "ground_state": {"method": "r²SCAN", "program": "dft", "energy_above_hull_meV_per_atom": 9, "magnetic_order": "none"}, "notes_on_the_results": {"notes": ["The second strongest line, at 266 cm⁻¹, is 93% as strong as the strongest, so a small error could make them change places.", "The Born charges, as means over directions and each element's atoms, are 4.22 for La, 3.88 for Sc, 3.50 for Ga and −2.64 for O."]}, "run_times": {"this_property": ["r²SCAN DFPT Γ-point phonons, permittivity and Born charges with their ground state (20 atoms, 36 k-points, further k-points of its own for the field's response): 27 s on 16 vCPUs (AMD EPYC)."]}}